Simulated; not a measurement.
{"material": "amorphous SiO₂/largely crystalline HfO₂ with an oxide layer of 50% Mg and 50% Rb", "family": "dipole layers between amorphous silica and largely crystalline hafnia", "design": {"dopant": "Rb", "codopant": "Mg", "share": 50}, "added_cations_1e14_per_cm2": {"Mg": 3.63, "Rb": 3.63}, "method": "Learned potentials made this structure. NEP89 quenched the two films, and PET-MAD relaxed them, and then, with every mass set to 25 u, melted the middle of the stack at 5000 K, held it at 3200 K for 4.5 ps, cooled it to 1400 K in 9 ps and then to 100 K, and relaxed it. r²SCAN at 500 eV (PAW, Γ point, dipole correction) then relaxed it for up to 12 steps, towards 0.12 eV/Å. Atoms tagged 0 stayed where the potentials put them, and those tagged 2 moved as one body. The undoped stacks' and crystalline oxides' values were calculated beforehand in the DFT code, with the same PAW files. A threshold shift is the vacuum step of a blank, which is the same stack with a layer of HfO₂, less this stack's.", "check_against_measurements": "This method missed its check: for six elements, differences between mean shifts were 0.32 V off, where 0.25 was allowed and predicting no change gives 0.44. That supports a large change's direction, and not its size. The other quantities are unchecked. No measured shift was compared for Rb.", "limits": "There is no silicon channel, gate metal or fixed charge, and the layer was put at the interface by hand. The potentials have no explicit long-range electrostatics. PET-MAD's energies favour large dipoles more than r²SCAN's do, so it probably exaggerates differences between layers. The slab's free faces can set its gap. The melt's height is fixed by an assumed volume for each oxide, which the added thickness mostly repeats.", "note": "This is one small glass. Its step scatters from glass to glass by 0.6 to 1.2 V, depending on the layer, so only the mean of many is a prediction. A state's shares are as the DFT code divides it among the atoms, and another division would give other shares.", "zero_of_the_shifts": "The blank only adds HfO₂ to HfO₂, which should shift nothing, yet its vacuum step lies 0.26 ± 0.05 V from that of the stack with no layer, for an unknown cause. So the zero of these shifts is unsure by about that much, and those from the blank were mostly more negative than the measured ones.", "threshold_shift_of_all_cells_V": {"mean": -1.329, "standard_error": 0.092, "cells": 126, "mean_from_the_stack_with_no_layer": -1.071}, "r2SCAN": {"vacuum_step_hafnia_less_silica_eV": -0.105, "slab_gap_eV": 4.082, "highest_filled_state_shares": {"O": 0.92, "Si": 0.0, "Hf": 0.01, "Rb": 0.01, "Mg": 0.06}, "lowest_empty_state_shares": {"O": 0.7, "Si": 0.22, "Hf": 0.01, "Rb": 0.05, "Mg": 0.02}, "threshold_shift_V": -1.066, "largest_force_left_eV_per_angstrom": 0.084, "dopants": {"Mg": {"effective_coordination_number": 3.93, "oxygen_bond_angstrom": 1.992, "share_of_its_oxygens_on_Si": 0.38, "share_of_its_oxygens_on_Hf": 0.69}, "Rb": {"effective_coordination_number": 6.22, "oxygen_bond_angstrom": 2.993, "share_of_its_oxygens_on_Si": 0.61, "share_of_its_oxygens_on_Hf": 0.43}}, "Si_O_Si_bridges": 45, "oxygens_on_one_Si": 6, "O_O_bonds": 0}, "structure_from_the_learned_potentials": {"cell_angstrom": [10.5, 10.5, 29.0], "elements": "O O O O O Si Si O O O O O O O Si O O Si O O O Si Si Si Si O O Si O O O Si O Si O O O O O O O Si O O O Si O Si O O Si Si O O Si O Si O O Si Si O O O Si O Si O O Si O Si Hf Hf Hf Hf Hf O O O O Hf O O Hf O Hf Hf Hf O O O O Hf O Hf O O O O O O O O O O O O O O O Hf Hf O Hf O Hf O O O Hf O Hf O O O O Hf O Hf O Hf Hf Hf O O O O O O O O O Hf Rb O Mg Rb O O O Mg O Mg O Rb Rb Mg", "tags": "11101111001111100001111010001011000001101101100001000001001011000110000121212121212221212211122211122221221121121221221211112211111121221221221111111111111111", "positions_angstrom": [[3.738, 8.77, 13.677], [2.85, 8.569, 10.947], [2.116, 4.743, 10.291], [6.349, 4.383, 5.952], [6.965, 8.913, 9.542], [4.918, 4.829, 13.111], [2.308, 4.014, 11.771], [5.554, 5.951, 12.08], [3.03, 7.819, 6.305], [0.044, 4.913, 8.683], [10.05, 0.281, 10.272], [8.355, 1.966, 11.936], [8.08, 9.914, 11.734], [7.736, 4.718, 11.387], [2.881, 9.268, 12.44], [4.617, 9.996, 6.473], [5.6, 1.878, 5.959], [1.66, 4.864, 8.739], [2.139, 3.711, 7.707], [3.893, 4.006, 12.169], [7.673, 7.334, 11.609], [7.916, 3.163, 10.926], [2.527, 9.289, 9.531], [7.954, 4.515, 6.217], [6.805, 6.036, 11.086], [3.749, 8.804, 8.654], [10.024, 2.492, 7.638], [2.183, 3.877, 6.086], [6.62, 2.82, 10.066], [4.959, 3.397, 8.032], [1.298, 8.968, 12.786], [9.23, 0.59, 11.677], [3.728, 3.622, 5.656], [8.817, 10.15, 6.353], [9.662, 0.844, 5.621], [1.021, 2.878, 5.491], [1.15, 9.013, 8.651], [4.255, 5.53, 14.426], [6.492, 6.384, 9.52], [2.187, 6.271, 8.144], [1.524, 4.632, 12.999], [2.948, 1.334, 10.933], [5.723, 0.973, 8.431], [9.479, 8.353, 10.029], [2.395, 0.386, 9.746], [6.803, 7.678, 8.504], [1.872, 5.429, 5.677], [10.202, 9.527, 9.135], [5.679, 7.827, 7.335], [3.288, 0.348, 12.181], [5.149, 3.364, 6.404], [10.038, 2.383, 6.01], [9.385, 9.998, 7.854], [8.171, 4.303, 7.832], [5.798, 0.552, 6.849], [4.216, 2.08, 10.286], [9.48, 3.697, 8.58], [8.848, 3.365, 5.47], [10.164, 0.466, 12.99], [4.233, 8.568, 7.14], [8.037, 8.656, 10.742], [9.251, 3.152, 10.036], [7.244, 10.468, 6.47], [8.555, 5.945, 5.7], [9.135, 7.288, 6.42], [1.908, 2.449, 11.445], [5.354, 2.339, 9.201], [8.223, 7.359, 7.778], [0.26, 7.228, 6.597], [1.817, 6.752, 6.633], [8.934, 8.699, 5.618], [0.23, 9.646, 13.829], [0.872, 1.377, 23.093], [4.898, 5.008, 19.341], [3.467, 3.128, 22.008], [10.17, 8.426, 19.359], [8.715, 6.628, 21.985], [4.003, 3.13, 19.721], [2.35, 4.876, 21.713], [2.436, 3.356, 15.806], [7.596, 4.878, 21.7], [2.548, 3.16, 17.703], [4.838, 3.132, 23.482], [7.28, 10.122, 23.518], [6.132, 1.376, 23.104], [8.871, 10.149, 19.819], [3.468, 6.629, 22.006], [7.962, 3.179, 18.063], [8.713, 10.127, 21.984], [2.024, 3.125, 23.529], [6.803, 4.6, 18.95], [8.902, 6.625, 19.885], [3.33, 8.481, 17.716], [6.132, 4.877, 23.102], [10.082, 3.127, 23.46], [0.876, 4.875, 23.095], [1.099, 10.005, 15.141], [9.121, 1.493, 17.837], [0.666, 8.853, 17.553], [4.877, 1.384, 21.523], [4.878, 8.378, 21.522], [7.281, 6.628, 23.516], [2.023, 6.628, 23.522], [3.559, 10.132, 19.86], [7.596, 8.377, 21.697], [10.124, 1.381, 21.503], [6.661, 1.695, 18.654], [1.245, 1.448, 17.724], [10.125, 8.381, 21.505], [6.011, 3.919, 13.87], [5.904, 9.809, 18.844], [6.134, 8.375, 23.1], [7.762, 6.405, 18.155], [7.28, 3.129, 23.518], [0.876, 8.378, 23.093], [1.118, 3.137, 19.586], [3.465, 10.131, 22.005], [4.836, 10.131, 23.477], [5.952, 6.934, 18.863], [2.022, 10.128, 23.526], [2.16, 10.195, 18.133], [4.417, 4.496, 17.431], [4.881, 1.213, 19.346], [3.66, 6.552, 19.888], [10.083, 6.629, 23.459], [4.836, 6.629, 23.482], [9.215, 4.878, 17.832], [4.582, 8.32, 19.298], [0.933, 10.18, 19.695], [5.735, 4.684, 15.841], [1.643, 4.929, 17.975], [0.126, 4.941, 19.368], [8.714, 3.128, 21.985], [10.438, 1.527, 19.413], [2.349, 1.38, 21.71], [10.125, 4.876, 21.507], [9.044, 3.121, 19.889], [2.352, 8.381, 21.712], [4.875, 4.882, 21.522], [3.76, 1.205, 17.727], [10.08, 10.133, 23.459], [7.596, 1.377, 21.707], [8.638, 8.255, 17.886], [7.71, 10.399, 18.111], [5.243, 1.21, 15.023], [0.885, 6.85, 19.364], [2.321, 5.074, 14.833], [6.728, 8.235, 14.307], [6.905, 6.163, 16.292], [6.97, 3.24, 16.334], [7.904, 10.113, 16.227], [9.639, 9.016, 16.199], [9.579, 8.623, 14.246], [1.868, 6.883, 17.579], [1.81, 6.74, 15.647], [10.379, 6.553, 12.272], [10.431, 2.278, 15.216], [2.425, 8.412, 15.099]]}, "structure_after_r2SCAN": {"cell_angstrom": [10.5, 10.5, 29.0], "elements": "O O O O O Si Si O O O O O O O Si O O Si O O O Si Si Si Si O O Si O O O Si O Si O O O O O O O Si O O O Si O Si O O Si Si O O Si O Si O O Si Si O O O Si O Si O O Si O Si Hf Hf Hf Hf Hf O O O O Hf O O Hf O Hf Hf Hf O O O O Hf O Hf O O O O O O O O O O O O O O O Hf Hf O Hf O Hf O O O Hf O Hf O O O O Hf O Hf O Hf Hf Hf O O O O O O O O O Hf Rb O Mg Rb O O O Mg O Mg O Rb Rb Mg", "tags": "11101111001111100001111010001011000001101101100001000001001011000110000121212121212221212211122211122221221121121221221211112211111121221221221111111111111111", "positions_angstrom": [[3.633, 8.8, 13.647], [2.766, 8.597, 10.956], [2.124, 4.768, 10.253], [6.349, 4.383, 5.952], [6.967, 8.912, 9.545], [4.681, 4.908, 12.922], [2.103, 3.977, 11.685], [5.357, 5.968, 11.855], [3.03, 7.819, 6.305], [0.044, 4.913, 8.683], [10.074, 0.277, 10.288], [8.341, 1.967, 11.925], [8.143, 9.897, 11.752], [7.654, 4.721, 11.401], [2.757, 9.314, 12.436], [4.617, 9.996, 6.473], [5.6, 1.878, 5.959], [1.66, 4.864, 8.739], [2.139, 3.711, 7.707], [3.668, 3.946, 12.132], [7.594, 7.335, 11.593], [7.885, 3.172, 10.932], [2.516, 9.286, 9.518], [7.954, 4.515, 6.217], [6.739, 6.033, 11.039], [3.749, 8.804, 8.654], [10.024, 2.492, 7.638], [2.183, 3.877, 6.086], [6.598, 2.81, 10.068], [4.959, 3.397, 8.032], [1.183, 9.094, 12.808], [9.269, 0.607, 11.71], [3.728, 3.622, 5.656], [8.817, 10.15, 6.353], [9.662, 0.844, 5.621], [1.021, 2.878, 5.491], [1.15, 9.013, 8.651], [3.904, 5.622, 14.167], [6.494, 6.365, 9.465], [2.187, 6.271, 8.144], [1.201, 4.584, 12.82], [2.881, 1.351, 10.859], [5.723, 0.973, 8.431], [9.478, 8.344, 10.021], [2.419, 0.389, 9.655], [6.803, 7.678, 8.504], [1.872, 5.429, 5.677], [10.202, 9.527, 9.135], [5.679, 7.827, 7.335], [3.179, 0.392, 12.142], [5.149, 3.364, 6.404], [10.038, 2.383, 6.01], [9.385, 9.998, 7.854], [8.171, 4.303, 7.832], [5.798, 0.552, 6.849], [4.185, 2.093, 10.276], [9.48, 3.697, 8.58], [8.848, 3.365, 5.47], [10.204, 0.634, 13.039], [4.233, 8.568, 7.14], [8.048, 8.651, 10.745], [9.216, 3.176, 10.036], [7.244, 10.468, 6.47], [8.555, 5.945, 5.7], [9.135, 7.288, 6.42], [1.762, 2.425, 11.271], [5.337, 2.335, 9.204], [8.223, 7.359, 7.778], [0.26, 7.228, 6.597], [1.817, 6.752, 6.633], [8.934, 8.699, 5.618], [0.268, 9.84, 13.95], [0.195, 1.414, 22.762], [4.203, 5.078, 19.02], [2.79, 3.164, 21.677], [9.531, 8.464, 19.041], [8.038, 6.664, 21.654], [3.297, 3.179, 19.342], [1.673, 4.913, 21.381], [1.964, 3.308, 15.478], [6.918, 4.915, 21.369], [1.886, 3.184, 17.393], [4.16, 3.168, 23.15], [6.603, 10.159, 23.187], [5.455, 1.413, 22.773], [8.211, 10.194, 19.512], [2.791, 6.666, 21.674], [7.272, 3.191, 17.844], [8.036, 10.164, 21.653], [1.347, 3.162, 23.198], [6.113, 4.664, 18.658], [8.262, 6.641, 19.579], [2.72, 8.536, 17.234], [5.455, 4.914, 22.77], [9.405, 3.164, 23.129], [0.199, 4.912, 22.764], [1.293, 10.122, 15.191], [8.424, 1.514, 17.543], [-0.058, 8.782, 17.147], [4.2, 1.42, 21.192], [4.2, 8.414, 21.19], [6.604, 6.664, 23.185], [1.346, 6.665, 23.191], [2.845, 10.15, 19.508], [6.919, 8.414, 21.366], [9.447, 1.418, 21.172], [5.957, 1.735, 18.426], [0.52, 1.554, 17.309], [9.448, 8.418, 21.174], [5.79, 4.078, 13.711], [5.186, 9.853, 18.541], [5.456, 8.412, 22.769], [7.081, 6.449, 17.929], [6.603, 3.165, 23.187], [0.199, 8.415, 22.761], [0.466, 3.166, 19.265], [2.788, 10.167, 21.673], [4.159, 10.167, 23.145], [5.239, 6.992, 18.53], [1.344, 10.165, 23.194], [1.419, 10.257, 17.486], [3.77, 4.622, 17.095], [4.143, 1.223, 19.026], [2.948, 6.607, 19.542], [9.406, 6.665, 23.128], [4.159, 6.666, 23.15], [8.514, 4.9, 17.533], [3.844, 8.379, 18.953], [0.268, 10.211, 19.172], [5.255, 4.765, 15.638], [0.858, 4.913, 17.52], [-0.562, 4.951, 19.039], [8.036, 3.165, 21.654], [9.79, 1.545, 19.08], [1.672, 1.417, 21.379], [9.447, 4.913, 21.176], [8.405, 3.167, 19.58], [1.674, 8.418, 21.38], [4.198, 4.919, 21.191], [3.061, 1.242, 17.375], [9.403, 10.17, 23.127], [6.919, 1.414, 21.376], [7.916, 8.324, 17.676], [6.992, 10.446, 17.856], [4.222, 1.398, 14.751], [0.214, 6.859, 18.999], [1.989, 5.054, 14.621], [6.283, 8.357, 14.019], [6.423, 6.26, 15.999], [6.36, 3.24, 16.094], [7.15, 10.111, 15.971], [8.808, 9.027, 16.026], [9.498, 8.951, 14.279], [1.084, 6.88, 17.171], [1.397, 6.759, 15.26], [10.144, 6.693, 12.814], [9.593, 2.712, 14.963], [2.472, 8.31, 15.169]]}, "run_times": ["melt and quench of 2 cells with the learned potential PET-MAD, 64 runs (158 atoms): 4,064 to 5,571 s each on 4 vCPUs (AMD EPYC).", "r²SCAN relaxation, 126 runs (158 atoms): 115 to 1,168 s each on 16 vCPUs (AMD EPYC, Intel Xeon).", "HSE06 single point, 4 runs (158 atoms): 514 to 966 s each on 16 vCPUs (AMD EPYC, Intel Xeon)."]}